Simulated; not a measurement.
{"formula": "NbCoSn", "space_group": "F-43m", "property": "band gap under pressure", "method": {"name": "r²SCAN, from cells of slightly less and more volume with the shape and atoms relaxed, at 0 K", "program": "dft", "known_error": "In our tests of r²SCAN on nine mostly stiff crystals without moments, the gap's dE/d ln V was on average 1.0 eV from the measured one and its dE/dP 7 meV per GPa, though a soft crystal's error per GPa can be many times that."}, "notes": ["The slopes leave out spin–orbit coupling, which can change them.", "The remaining notes are on the crystal's structure and ground state.", "In an intermetallic compound, boride, carbide or silicide of a transition metal, the gap in r²SCAN can be too wide as well as too narrow."], "caution": "Some of these results are doubtful; see the notes after them.", "structure": {"cell": {"a": 5.93}, "sites": [["Nb", "4a", 0, 0, 0], ["Co", "4c", 0.25, 0.25, 0.25], ["Sn", "4b", 0.5, 0.5, 0.5]], "relaxed_in": "r²SCAN", "starting_structure": "a calculated one from the Materials Project"}, "values": {"gap_slope_with_pressure_meV_per_GPa": 5.1, "gap_slope_with_log_volume_eV": -0.86, "least_direct_gap_slope_with_log_volume_eV": -0.74, "hydrostatic_bulk_modulus_GPa": 169}, "ground_state": {"method": "r²SCAN", "program": "dft", "energy_above_hull_meV_per_atom": 0, "band_gap_eV": 1.17, "band_gap_with_spin_orbit_eV": 1.14, "magnetic_order": "none"}, "notes_on_the_results": {"notes": ["With 2% less and more volume (steps of 0.02 in ln V), and the shape and atoms relaxed, the pressure changes by +3.53 and −3.23 GPa, which is a bulk modulus of 169 GPa.", "The r²SCAN gap changes by +17 meV when squeezed and by −17 meV when stretched, so dE/d ln V is −0.86 eV and dE/dP is 5.1 meV per GPa.", "The least direct gap changes by +14 meV when squeezed and by −16 meV when stretched, so its dE/d ln V is −0.74 eV and its dE/dP is 4.4 meV per GPa.", "A slope of under 1 eV in the volume is within the method's error, so even its sign is unsure.", "The remaining notes are on the crystal's structure and ground state.", "Learned potentials relaxed some other structures of this formula and put them higher, and DFT didn't calculate them, so one may still be lower."]}, "run_times": {"this_property": ["r²SCAN relaxation in a fixed cell, 3 runs (3 atoms, 9×9×9 k-mesh, 1 step): 7 s each on 4 vCPUs (AMD EPYC), summing to 21 s.", "r²SCAN single point with band energies, 3 runs (3 atoms, 6×6×6 k-mesh, bands at 35 k-points): 4 to 7 s each on 4 vCPUs (AMD EPYC), summing to 16 s.", "Together these used 2.5 vCPU-minutes."]}}